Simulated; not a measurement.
{"formula": "KPuO3Cl", "space_group": "Cmcm", "property": "magnetic ground state among collinear orders", "method": {"name": "r²SCAN+U (U = 1 eV on Pu)", "program": "dft", "known_error": "Our tests don't give its error for the magnetic order of a compound of Np or Pu, and it can choose the wrong order, or give one to a crystal that really has none."}, "notes": ["The moments are spins alone, and a site's is that within a sphere whose radius is about 0.4 of its atom's shortest bond.", "A label such as O2 counts that element's sites, in the structure's order.", "The values with spin–orbit coupling rest on a further run, with no atom moved and the spins started along c. All the others leave it out. A small change in an actinide's spin doesn't show that the coupling matters little.", "The moments on plutonium are the spins alone, without the orbital moment, which opposes the spin and is usually as large or larger. The real moments on plutonium, and their order, may be quite different, or they may vanish.", "With spin–orbit coupling a gap in r²SCAN+U is usually too narrow, so it needn't be nearer the real one than the gap without.", "With a U, an order of the f orbitals can distort a crystal far more than it really does."], "caution": "Some of these results are doubtful; see the notes after them.", "structure": {"cell": {"a": 6.701, "b": 17.35, "c": 4.143}, "sites": [["K", "4c", 0, 0.1458, 0.25], ["Pu", "4c", 0, 0.4139, 0.25], ["Cl", "4c", 0, 0.7136, 0.25], ["O", "4c", 0, 0.5434, 0.25], ["O", "8g", 0.2348, 0.9115, 0.25]], "relaxed_in": "r²SCAN+U (U = 1 eV on Pu)", "starting_structure": "a guess, made by putting other elements into a known structure and scaling its cell"}, "values": {"magnetic_order": "ferromagnetic", "kind_of_order_is_decided_in_this_method": false, "net_moment_μB_per_formula_unit": 2.0, "magnetisation_T": 0.19, "site_moments_μB": {"Pu": 1.69, "O2": -0.1, "O1": -0.04}, "with_spin_orbit": {"sizes_of_spin_moments_μB": {"Pu": 1.53}, "net_spin_moment_μB_per_formula_unit": 1.84}, "without_it_on_the_same_k_points": {"sizes_of_spin_moments_μB": {"Pu": 1.69}, "net_spin_moment_μB_per_formula_unit": 2.0}, "list_of_orders": [{"order": "spins opposed in none of the Pu–Pu pairs at 3.64 Å, none at 4.14 Å, all at 6.70 Å and half at 6.92 Å", "energy_meV_per_magnetic_atom": -0.1}, {"order": "parallel spins", "energy_meV_per_magnetic_atom": 0}, {"order": "spins opposed in none of the Pu–Pu pairs at 3.64 Å, none at 4.14 Å, none at 6.70 Å and all at 6.92 Å", "energy_meV_per_magnetic_atom": 0.0}, {"order": "spins opposed in 1/4 of the Pu–Pu pairs at 3.64 Å, half at 4.14 Å, half at 6.70 Å and half at 6.92 Å", "energy_meV_per_magnetic_atom": 3.8}, {"order": "spins opposed in half of the Pu–Pu pairs at 3.64 Å, all at 4.14 Å, all at 6.70 Å and half at 6.92 Å", "energy_meV_per_magnetic_atom": 7.5}]}, "ground_state": {"method": "r²SCAN+U", "program": "dft", "energy_above_hull_meV_per_atom": 86}, "notes_on_the_results": {"notes": ["By their coarse meshes of k-points, the list's energies can be several meV off.", "The crystal's relaxation began in space group P2_1/m with 12 atoms in the primitive cell, and ended within 0.03 Å of the higher symmetry of space group Cmcm.", "The magnetic order is undecided, since the lowest states are too close to rank with confidence. One of them has opposed spins and no net moment, and the values are for another. The pairs that O bridges at over 140° are Pu–O–Pu at 4.14 Å (141°).", "No state is clearly lower than this one, of those found from 15 collinear starts. The list's distances and energies, per Pu, are from rougher runs with fewer k-points, on the structure relaxed from parallel spins. With the two compared states relaxed and with the full k-points, the best other state lies 0.1 meV per Pu lower. That is so slight that parallel spins are shown by convention. The list leaves out further states, from +7.6 up.", "The electrons with a U may settle in several states, and this is the lowest that a search found in this cell. The orbitals with a U have less symmetry than the starting structure, and the atoms were free to follow. A run that starts from free atoms' orbitals, with high parallel spins, ends instead in another insulating state. That lies 3 meV per atom above the lowest state that a search of the orbitals finds, with both on a starting guess that a learned potential had relaxed and DFT hadn't."]}}